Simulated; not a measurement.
{"formula": "WNi3Rh2", "space_group": "Cmmm", "property": "magnetocrystalline anisotropy and orbital moments", "method": {"name": "r²SCAN with spin–orbit coupling, in the projected form, by second variation, summed by tetrahedra", "program": "dft", "known_error": "On 20 ferromagnetic metals in our tests, given their measured structures and orders, it had the measured easy direction for 16 and the anisotropy constant within a factor of two for 10, but another order can reverse its sign. r²SCAN has no unique form for spins that can tilt. On 60 random magnets with small cells, in the DFT code but with smearing, older PAW data and coarser k-meshes, the spin–orbit part in its multicollinear form, which we trust less, differed from the projected form's by a median of 21%, and had the other sign for 6. In the projected form, second variation came within 10% of self-consistent runs for 56 of the 58 of those that had both."}, "notes": ["The anisotropy is for 0 K, and includes the dipolar energy. We haven't tested the orbital moments against measurements.", "An element's sites are numbered as they come in the structure."], "caution": "Some of these results are doubtful; see the notes after them.", "structure": {"cell": {"a": 3.679, "b": 11, "c": 3.692}, "sites": [["W", "2a", 0, 0, 0], ["Ni", "2c", 0.5, 0, 0.5], ["Ni", "4j", 0, 0.1654, 0.5], ["Rh", "4i", 0, 0.3398, 0]], "relaxed_in": "r²SCAN", "starting_structure": "a calculated one from the Alexandria database"}, "values": {"anisotropy_constant_MJ_per_m3": 0.014, "anisotropy_energy_meV_per_magnetic_atom": 0.0066, "easy_axis": "a", "hard_axis": "b", "direction_is_clear_of_the_k_point_error": false, "spin_magnetisation_T": 0.06, "orbital_moments_μB": {"spins along a": {"Ni1": 0.011, "Ni2": 0.002, "Rh": 0.004}, "spins along c": {"Ni1": 0.011, "Ni2": 0.002, "Rh": 0.003}}}, "ground_state": {"method": "r²SCAN", "program": "dft", "energy_above_hull_meV_per_atom": 82, "magnetic_order": "ferromagnetic", "kind_of_order_is_decided_in_this_method": false}, "notes_on_the_results": {"notes": ["Spin–orbit coupling is added to the collinear state by second variation. In r²SCAN the spin moments within atomic spheres are Ni1 0.18, Ni2 0.05, Rh 0.07 μB.", "The easiest direction comes out as a. Spins along c cost 0.0066 meV per magnetic atom more, and along b, the hardest, 0.0133. The barrier between the first two is K = 0.0141 MJ/m³, to within about 0.0219 from the k-points and how they are summed. K is too near its error, so which direction is easier isn't settled.", "In meV per magnetic atom, the energy along c less that along a is made of +0.0032 from spin–orbit coupling in second variation with smearing, +0.0035 from removing the smearing and −0.0001 from the dipolar fields between the atoms (without a sample's shape). Half the change in each element's spin–orbit energy is W +0.0028, Ni −0.0078, Rh +0.0070. That splits what two elements cause together equally between them, and would add up to the first part if second order were exact. The shares leave out what removing the smearing adds, so they are at best a rough guide to which element causes the anisotropy.", "Orbital moments are means over a site's atoms, projected on orthogonalised (Löwdin) atomic orbitals, in second variation, and positive where parallel to the atom's spin.", "The anisotropy field 2|K|/M would be 0.64 T and the hardness 2.41, but no field, magnetic hardness or energy product is given as a value, since K's sign isn't settled.", "The elements' parts nearly cancel, so second variation may be far off a self-consistent result.", "The dipolar part is summed over the spin density of the run without spin–orbit coupling. It leaves out each atom's field on itself, taking an atom to be all the points that lie nearest to it.", "In its projected form, r²SCAN sees the spin density only along the direction that is being tested, so a tilt of the spins away from that direction has no exchange field.", "The finest k-mesh has 4,608 points. The directions' energies are summed on it by tetrahedra, which have no smearing but converge more slowly with the k-mesh. The density, the spin and orbital moments and the elements' shares have a Gaussian smearing of 0.1 eV. The PAW data and the cutoff, of 528 eV, are the defaults of the DFT code.", "The remaining notes are on the crystal's structure and ground state.", "The magnetic order is undecided, since the lowest states are too close to rank with confidence. DFT often gives a metal weak moments that the real one lacks, so this one's may not be real."]}, "run_times": {"this_property": ["r²SCAN single point (6 atoms, 576 k-points, spin-polarised): 22 s on 4 vCPUs (Intel Xeon).", "NumPy and SciPy, dipolar sum over the spin density: 2 s on 4 vCPUs (Intel Xeon).", "r²SCAN single point with force-theorem magnetic anisotropy, continued from the converged state (6 atoms, 576 k-points, 4,608-point k-mesh for the non-self-consistent bands, spin-polarised): 3.4 min on 4 vCPUs (Intel Xeon).", "Together these used 15 vCPU-minutes."]}}